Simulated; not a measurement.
{"formula": "Pd3V2S8", "space_group": "P-3m1", "property": "band gap under pressure", "method": {"name": "r²SCAN+rVV10, from cells of slightly less and more volume with the shape and atoms relaxed, at 0 K", "program": "dft", "known_error": "In our tests of r²SCAN on nine mostly stiff crystals without moments, the gap's dE/d ln V was on average 1.0 eV from the measured one and its dE/dP 7 meV per GPa, though a soft crystal's error per GPa can be many times that."}, "notes": ["Its molecules, chains or layers are only weakly bound to one another, so the modulus, and any slope per GPa, is rough."], "caution": "The crystal's structure or ground state is in some doubt; see the notes after the results.", "values": {"gap_slope_with_pressure_meV_per_GPa": -118, "gap_slope_with_log_volume_eV": 2.43, "least_direct_gap_slope_with_log_volume_eV": 1.11, "hydrostatic_bulk_modulus_GPa": 20.5}, "structure": {"cell": {"a": 7.235, "c": 6.352}, "sites": [["Pd", "3e", 0.5, 0, 0], ["V", "2d", "1/3", "2/3", 0.3119], ["S", "2d", "1/3", "2/3", 0.6331], ["S", "6i", 0.1716, 0.8284, 0.1852]], "relaxed_in": "r²SCAN+rVV10", "starting_structure": "a calculated one from the Open Quantum Materials Database"}, "ground_state": {"method": "r²SCAN+rVV10", "program": "dft", "energy_above_hull_meV_per_atom": 53, "band_gap_eV": 1.01, "magnetic_order": "none"}, "notes_on_the_results": {"notes": ["With 2% less and more volume (steps of 0.02 in ln V), and the shape and atoms relaxed, the pressure changes by +0.44 and −0.38 GPa, which is a bulk modulus of 20.5 GPa. Each 1% of volume changes a by 0.24% and c by 0.53%.", "The r²SCAN+rVV10 gap changes by −50 meV when squeezed and by +47 meV when stretched, so dE/d ln V is 2.43 eV and dE/dP is −118.5 meV per GPa.", "The least direct gap changes by −22 meV when squeezed and by +22 meV when stretched, so its dE/d ln V is 1.11 eV and its dE/dP is −54.3 meV per GPa.", "The remaining notes are on the crystal's structure and ground state.", "At its size, the gap in r²SCAN+rVV10 is typically 20 to 40% too narrow, by our tests, and can be under half the real one."]}, "run_times": {"this_property": ["r²SCAN+rVV10 relaxation in a fixed cell, 5 runs (13 atoms, 150 k-points): from 8 s (1 step) to 17 s (5 steps) on 16 vCPUs (AMD EPYC), summing to 57 s.", "r²SCAN+rVV10 single point with band energies, 3 runs (13 atoms, 48 k-points, bands at 36 k-points): 7 to 11 s each on 16 vCPUs (AMD EPYC), summing to 26 s.", "Together these used 22 vCPU-minutes."]}}